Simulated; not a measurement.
{"material": "amorphous Ti₀.₆Hf₀.₄O₂ on monolayer WSe₂", "family": "amorphous insulators on monolayer channels", "design": {"channel": "WSe2", "host": "Ti", "guest": "Hf", "share": 0.4, "nitrogen": 0}, "what": "one cell of amorphous Ti₀.₆Hf₀.₄O₂", "formula": "Hf14Ti21O70", "method": "Quenched from the melt with the learned potential PET-MAD, which also gave the vibrations, and relaxed with its cell in r²SCAN (our DFT code). The gap with vibrations is from one snapshot, so its difference from the gap at rest is noisy. A gap is at Γ. It passes over one filled level for every 20 anions, and up to as many empty ones that are spread over fewer than ten atoms. The optical permittivity is from r²SCAN in VASP.", "check_against_measurements": {"summary": "This method failed its check, against 20 barriers for holes by photoemission on MoS₂ and WS₂ of one or more layers. A change of insulator was 1.31 eV off (root mean square), where 0.5 was allowed and predicting no change gives 1.28. The values were 1.0 eV off, and the worst, one each of TiO₂ and ZnO, 2.5 eV. Three changes of channel on silica were 0.95 eV off, against 0.57. Six conduction edges by internal photoemission were from 0.4 eV too low to 1.4 eV too high. These figures are from before hydrogen was tethered to the anions in the melt. The channel's gap, which the barrier for electrons subtracts, is unchecked, as are the density, the permittivity and the bonds.", "properties": {}}, "caveats": ["By our own rule, a cell is partly crystallised if its cations' strongest Bragg peak is over half a perfect crystal's. Glassy ones have 0.15 to 0.4 of it, and some lie between.", "The hybrid's gaps of these glasses can miss those of real films by about 2 eV either way. Silica's is 9.9 eV against a measured 8.9 (Afanas'ev and Stesmans, 2000)."], "quench_ps": 14.1, "partly_crystallised": false, "density_g_cm3": 5.521, "optical_permittivity_zz": 4.596, "gap_ev": {"r2scan": 3.49, "hse06": 4.731, "dielectric_dependent_pbe0": 5.183, "dielectric_dependent_pbe0_with_vibrations": 4.698}, "cations": {"Hf": {"anions_around": 6.429, "median_bond_angstrom": 2.092}, "Ti": {"anions_around": 5.381, "median_bond_angstrom": 1.928}}, "largest_force_left_ev_angstrom": 0.035, "structure_from_learned_potential": {"lattice_angstrom": [[11.178, 0.0, 0.0], [0.0, 11.178, 0.0], [0.0, 0.0, 11.178]], "sites_fractional": [["O", 0.8492, 0.0045, 0.837], ["O", 0.603, 0.335, 0.2952], ["O", 0.0615, 0.4276, 0.0784], ["O", 0.4062, 0.6955, 0.9999], ["O", 0.0169, 0.6391, 0.9461], ["O", 0.2098, 0.7112, 0.1269], ["Hf", 0.4723, 0.2129, 0.0582], ["Ti", 0.11, 0.5904, 0.0613], ["Ti", 0.5257, 0.2028, 0.372], ["Hf", 0.6145, 0.9816, 0.1847], ["Hf", 0.263, 0.8004, 0.6841], ["Hf", 0.2388, 0.3788, 0.7461], ["Ti", 0.7622, 0.9671, 0.7078], ["O", 0.5339, 0.5502, 0.1522], ["O", 0.2735, 0.1915, 0.0885], ["O", 0.3975, 0.3713, 0.1368], ["Ti", 0.3362, 0.101, 0.7869], ["O", 0.808, 0.4353, 0.0507], ["O", 0.8739, 0.1224, 0.0431], ["Ti", 0.0063, 0.1945, 0.3422], ["O", 0.4262, 0.5197, 0.5661], ["O", 0.2279, 0.2218, 0.8207], ["Ti", 0.909, 0.4516, 0.1727], ["Hf", 0.1274, 0.8166, 0.2554], ["O", 0.8922, 0.0624, 0.3136], ["O", 0.3795, 0.4576, 0.8224], ["O", 0.3376, 0.5015, 0.3396], ["O", 0.7801, 0.923, 0.1489], ["O", 0.6378, 0.06, 0.8015], ["O", 0.5981, 0.86, 0.3453], ["Ti", 0.7228, 0.7091, 0.836], ["Ti", 0.787, 0.6253, 0.6009], ["O", 0.5952, 0.5718, 0.8962], ["Ti", 0.4879, 0.459, 0.2704], ["O", 0.992, 0.1257, 0.4962], ["O", 0.6175, 0.9778, 0.5808], ["O", 0.559, 0.3561, 0.9811], ["O", 0.4934, 0.8885, 0.0874], ["Hf", 0.6216, 0.2123, 0.6974], ["O", 0.8413, 0.2695, 0.4213], ["O", 0.6312, 0.1111, 0.0568], ["O", 0.6054, 0.8274, 0.8606], ["O", 0.0763, 0.1155, 0.1973], ["Ti", 0.2353, 0.3848, 0.411], ["O", 0.146, 0.9676, 0.3574], ["O", 0.4107, 0.8163, 0.5338], ["O", 0.1868, 0.3533, 0.2561], ["Hf", 0.3757, 0.6482, 0.4458], ["O", 0.0909, 0.4668, 0.772], ["O", 0.3982, 0.292, 0.4097], ["Hf", 0.0174, 0.9453, 0.4871], ["O", 0.2453, 0.6479, 0.5823], ["O", 0.6239, 0.2334, 0.5091], ["Ti", 0.3757, 0.7836, 0.1455], ["O", 0.1155, 0.8406, 0.586], ["O", 0.61, 0.3892, 0.7344], ["O", 0.4304, 0.1302, 0.9106], ["O", 0.7376, 0.6972, 0.2069], ["O", 0.4129, 0.062, 0.4397], ["O", 0.7568, 0.7047, 0.4625], ["Hf", 0.0884, 0.6603, 0.4931], ["O", 0.3393, 0.9222, 0.8147], ["O", 0.998, 0.8724, 0.1335], ["O", 0.4316, 0.1785, 0.6703], ["O", 0.2769, 0.9193, 0.1875], ["O", 0.1941, 0.1918, 0.3976], ["Ti", 0.4519, 0.8106, 0.8855], ["Ti", 0.6532, 0.6989, 0.3402], ["Ti", 0.7539, 0.1094, 0.9246], ["Ti", 0.3055, 0.1606, 0.5353], ["O", 0.9586, 0.633, 0.6205], ["O", 0.647, 0.0777, 0.3421], ["Hf", 0.5067, 0.5401, 0.7142], ["Ti", 0.8592, 0.7607, 0.1212], ["O", 0.4543, 0.1209, 0.2199], ["Hf", 0.2533, 0.0887, 0.2462], ["O", 0.8223, 0.5612, 0.8051], ["Hf", 0.4446, 0.5067, 0.0012], ["O", 0.8032, 0.7962, 0.7259], ["O", 0.8047, 0.7396, 0.978], ["O", 0.6418, 0.6518, 0.6779], ["Hf", 0.716, 0.4294, 0.8985], ["O", 0.1418, 0.7155, 0.78], ["O", 0.2449, 0.3198, 0.5792], ["Ti", 0.7363, 0.391, 0.4117], ["O", 0.5608, 0.5672, 0.3866], ["O", 0.9774, 0.6251, 0.173], ["O", 0.1154, 0.4846, 0.449], ["O", 0.7505, 0.255, 0.854], ["O", 0.8469, 0.9482, 0.5491], ["O", 0.997, 0.7873, 0.3872], ["Ti", 0.2161, 0.35, 0.1045], ["O", 0.7791, 0.1396, 0.6475], ["O", 0.2444, 0.0523, 0.6309], ["O", 0.8074, 0.4835, 0.3065], ["Ti", 0.9293, 0.0276, 0.1541], ["Ti", 0.5145, 0.9303, 0.4747], ["Hf", 0.7806, 0.1057, 0.472], ["O", 0.9544, 0.3123, 0.2431], ["O", 0.2151, 0.7075, 0.3687], ["O", 0.7604, 0.4752, 0.5499], ["O", 0.2573, 0.4968, 0.0213], ["O", 0.4113, 0.7072, 0.7642], ["O", 0.4315, 0.7284, 0.2804], ["Ti", 0.0183, 0.6092, 0.7847]]}, "structure_after_r2scan": {"lattice_angstrom": [[10.9, 0.051, -0.187], [0.051, 10.959, -0.106], [-0.187, -0.106, 11.646]], "sites_fractional": [["O", 0.865, 0.0138, 0.8352], ["O", 0.5978, 0.3371, 0.2947], ["O", 0.0594, 0.4196, 0.0858], ["O", 0.3879, 0.7007, 0.9897], ["O", 0.0357, 0.64, 0.9388], ["O", 0.2236, 0.6827, 0.1417], ["Hf", 0.4753, 0.2085, 0.0578], ["Ti", 0.1133, 0.581, 0.0574], ["Ti", 0.5337, 0.2077, 0.3775], ["Hf", 0.621, 0.9914, 0.1984], ["Hf", 0.2517, 0.8166, 0.6708], ["Hf", 0.2254, 0.3745, 0.7399], ["Ti", 0.7782, 0.9762, 0.706], ["O", 0.4916, 0.5829, 0.1458], ["O", 0.278, 0.1785, 0.0893], ["O", 0.4001, 0.3698, 0.1365], ["Ti", 0.3352, 0.1, 0.7846], ["O", 0.7979, 0.4422, 0.0582], ["O", 0.8808, 0.1144, 0.0429], ["Ti", 0.0077, 0.1978, 0.3428], ["O", 0.4398, 0.5227, 0.5593], ["O", 0.2154, 0.2135, 0.8082], ["Ti", 0.9105, 0.4489, 0.1722], ["Hf", 0.1331, 0.8004, 0.2515], ["O", 0.9055, 0.0562, 0.3171], ["O", 0.3706, 0.4569, 0.8119], ["O", 0.3459, 0.4952, 0.3448], ["O", 0.7872, 0.9266, 0.1594], ["O", 0.6458, 0.0546, 0.7958], ["O", 0.6001, 0.8823, 0.3494], ["Ti", 0.7204, 0.7144, 0.8421], ["Ti", 0.773, 0.6429, 0.5987], ["O", 0.587, 0.5732, 0.896], ["Ti", 0.4827, 0.4704, 0.2616], ["O", 0.9932, 0.1322, 0.4928], ["O", 0.6191, 0.9898, 0.5818], ["O", 0.5552, 0.3588, 0.9835], ["O", 0.5121, 0.8651, 0.1219], ["Hf", 0.6226, 0.2107, 0.6974], ["O", 0.8423, 0.2839, 0.4183], ["O", 0.6317, 0.1037, 0.0563], ["O", 0.5942, 0.8254, 0.8741], ["O", 0.0859, 0.1131, 0.2025], ["Ti", 0.2382, 0.3731, 0.4107], ["O", 0.1573, 0.9558, 0.3532], ["O", 0.4087, 0.816, 0.5398], ["O", 0.195, 0.3422, 0.257], ["Hf", 0.3673, 0.6495, 0.4561], ["O", 0.0832, 0.4789, 0.7572], ["O", 0.3978, 0.285, 0.4287], ["Hf", 0.0099, 0.9442, 0.463], ["O", 0.2355, 0.6488, 0.5815], ["O", 0.6237, 0.2339, 0.5163], ["Ti", 0.3975, 0.7567, 0.1549], ["O", 0.1048, 0.8387, 0.5646], ["O", 0.6117, 0.3889, 0.7398], ["O", 0.4308, 0.138, 0.906], ["O", 0.7337, 0.7029, 0.2143], ["O", 0.413, 0.0574, 0.4328], ["O", 0.7257, 0.725, 0.4724], ["Hf", 0.0744, 0.6551, 0.4878], ["O", 0.328, 0.9248, 0.8134], ["O", 0.0052, 0.869, 0.1318], ["O", 0.4302, 0.177, 0.6717], ["O", 0.2878, 0.8995, 0.1909], ["O", 0.1941, 0.1863, 0.399], ["Ti", 0.4346, 0.8025, 0.8759], ["Ti", 0.6398, 0.711, 0.335], ["Ti", 0.7588, 0.1047, 0.9255], ["Ti", 0.3071, 0.1539, 0.5364], ["O", 0.9475, 0.6403, 0.6151], ["O", 0.666, 0.0965, 0.343], ["Hf", 0.5014, 0.5388, 0.7135], ["Ti", 0.8564, 0.7614, 0.1265], ["O", 0.4609, 0.1192, 0.2219], ["Hf", 0.2633, 0.0728, 0.2523], ["O", 0.8221, 0.5639, 0.8196], ["Hf", 0.4353, 0.5059, 0.9911], ["O", 0.8016, 0.8015, 0.7352], ["O", 0.8033, 0.7431, 0.985], ["O", 0.637, 0.6561, 0.6902], ["Hf", 0.716, 0.4326, 0.9017], ["O", 0.1253, 0.7406, 0.7659], ["O", 0.239, 0.3132, 0.5799], ["Ti", 0.7397, 0.4186, 0.4002], ["O", 0.5934, 0.5491, 0.3653], ["O", 0.9797, 0.6273, 0.1619], ["O", 0.1138, 0.4756, 0.4451], ["O", 0.7522, 0.2534, 0.8637], ["O", 0.8531, 0.9543, 0.5517], ["O", 0.988, 0.781, 0.3706], ["Ti", 0.2187, 0.3361, 0.1089], ["O", 0.7893, 0.151, 0.6533], ["O", 0.255, 0.0313, 0.6224], ["O", 0.8355, 0.4997, 0.3119], ["Ti", 0.9386, 0.0257, 0.1566], ["Ti", 0.5152, 0.9282, 0.4806], ["Hf", 0.7905, 0.1235, 0.4818], ["O", 0.9418, 0.3013, 0.2347], ["O", 0.2076, 0.693, 0.3716], ["O", 0.7527, 0.4897, 0.5432], ["O", 0.2503, 0.4734, 0.0061], ["O", 0.398, 0.7056, 0.7539], ["O", 0.4476, 0.7241, 0.3108], ["Ti", 0.0113, 0.6252, 0.7805]]}, "run_times": ["r²SCAN and HSE06 on the channel in our DFT code, 2 runs (3 to 12 atoms): 24 to 45 s each on 16 vCPUs (AMD EPYC, Intel Xeon).", "melt, quench and vibrations of the glass with PET-MAD, 6 runs (105 atoms): 894 to 1,101 s each on 4 vCPUs (Intel Xeon).", "r²SCAN relaxation of the glass in our DFT code, 6 runs (105 atoms): 194 to 494 s each on 16 vCPUs (AMD EPYC).", "levels of the glass in our DFT code, once with HSE06 and twice with dielectric-dependent PBE0, 6 runs (105 atoms): 345 to 821 s each on 16 vCPUs (AMD EPYC, Intel Xeon).", "melt and quench of the film with PET-MAD, 16 runs (132 atoms): 2,167 to 2,782 s each on 4 vCPUs (AMD EPYC).", "relaxation of the sheet on the film with PET-MAD and D3, 16 runs (168 atoms): 325 to 737 s each on 4 vCPUs (AMD EPYC, Intel Xeon).", "r²SCAN+rVV10 relaxation of the stack in our DFT code, 16 runs (168 atoms): 107 to 567 s each on 16 vCPUs (AMD EPYC, Intel Xeon)."]}